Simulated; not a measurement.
{"subject": "A step of wet etching: the Si–O bond of Si(OH)F₂–OSiH₃, attacked in water by water, helped by ethylenediamine, with 3 further water molecules", "context": "The cluster is a free molecule that stands for one site of SiO₂, with no lattice to hold it. The etchant is met in amine etchants and strippers. Clusters and etchants are crossed systematically, so this needn't be a workable etch, and one step's rate isn't a film's etch rate.", "cluster_smiles": "O[Si:1](F)(F)[O:2][SiH3]", "etchant_smiles": "[OH2:3].NCCN", "numbered_atoms": "1 is the centre, 2 leaves it, and 3 or an atom like it attacks. Protons on N, O, S and halogens are free to move, so the names are of the starting forms.", "total_charge": 0, "method": {"search": "A learned potential (OrbMol-v2), with a correction for the solvent that we fitted to DFT, searched at random for the complexes, intermediates and saddles, with protons passing directly or by way of the other molecules. It kept only paths on which the named etchant breaks the named bond, though a water may bind the centre too, and which leave the cluster's other bonds whole. So an attack by another of the molecules, on another bond or on a capping group may be faster. Most of that search ran on a quicker network that we taught to copy the potential, which then refined the lowest. All structures are closed shells, so no path by way of radicals, or of the solid's own electrons and holes, was searched.", "structures_and_vibrations": "B3LYP-D4 in PySCF, in a C-PCM continuum of water with SMD's radii (but at least 2 Å for metals), then converged the lowest candidates, followed each saddle downhill to both its ends by relaxations in short steps, and gave the vibrations, by differences of its forces. Its basis is def2-SVP on H to F, and def2-TZVP on heavier atoms without the main groups' f functions, with diffuse functions on N, chalcogens and halogens. Every structure, vibration and energy here is from DFT or beyond. ", "energies": "Final energies are single points by PySCF, in the def2-TZVPD basis with density fitting, in SMD's continuum of water at 25 °C, with SMD18's radii for Br and I and at least 2 Å for each metal. Elements past Kr have def2's scalar-relativistic core potentials, and there is no other relativity, no spin–orbit coupling and no counterpoise correction. The second continuum is C-PCM, with 1.2 times the van der Waals radii (1.32 Å for H, and at least 2.4 Å for metals) and no surface tensions. The values in a vacuum are on the same structures. There most ions with two or more negative charges don't bind their last electrons, which only the basis holds in. CCSD(T) is a composite estimate of its basis limit in a vacuum, with ωB97M-V's solvation energy added: Hartree–Fock in quadruple zeta, MP2's correlation extrapolated from triple and quadruple zeta (both by PySCF), and Psi4's DLPNO-CCSD(T) less its local MP2 in triple zeta, with its normal cut-offs, but for a tight one on pairs and looser ones on triples. The bases are jun-cc-pV(n+d)Z for H, B to F and Al to Cl, cc-pwCVnZ for the d block, and aug-cc-pwCVnZ less its highest diffuse shell for the heavier p block, with core potentials from Cu on. The d block's outer cores and the heavier p block's d shells are correlated, and other cores are frozen. On 14 small reactions of ours, the local approximation was 0.014 eV (0.6% of their mean size) from canonical CCSD(T) on average, and at most 0.04 eV (3%), and bound every complex a little too weakly.", "charges_and_bond_orders": "Charges, Wiberg's bond orders (both in intrinsic atomic orbitals) and frontier levels are ωB97M-V's in SMD. Atoms are numbered by their lines in that point's own structure, and angles are in degrees.", "free_energies": "A free energy adds to each method's energy the zero-point and thermal terms of a rigid rotor and harmonic oscillator, with Grimme's free-rotor entropy for soft modes, at 1 mol/L. Each state is the lowest arrangement that was found for it, with no symmetry number or entropy of conformers, so values are for one bond. Changes of conformer and of hydrogen bonds, the moves of protons away from an intermediate's centre or within the reactants' and products' complexes, and a metal's uptake of water are all taken to be fast.", "barriers_and_rates": "The barrier is the largest rise in free energy along the path, from the separate reactants, their complex, or any intermediate that is reached before that rise's top. B3LYP-D4, with estimated thermal terms, judges which minima off the path are so reached. But where such a minimum seemed deep enough to raise the barrier, and its way in lay within about 30 kJ/mol of that top, ωB97M-V at 25 °C settles it for all methods. Every method's barrier is along the path that is lowest by ωB97M-V, which needn't be its own lowest. Rates are Eyring's, with no tunnelling or recrossing. The continuum is that of pure water at 25 °C at every temperature, which is a rough stand-in for a hot or concentrated bath, and its own entropy is counted in the energy. Bringing molecules together costs a gas's entropy here, so a barrier from the separate reactants probably grows too fast with temperature, by roughly 15 kJ/mol in 100 K, and these rates give no reliable activation energy."}, "known_errors": "These calculations missed their check against measurements, in every method. On 31 measured rates of molecules in water, ωB97M-V's barriers are 13 kJ/mol (17%) off on average, which is over a hundredfold in rate. It orders 49 of 53 clearly different pairs of molecules' rates rightly, but its differences are about as far off as the measured ones are large. Against 19 etch rates of Si, Ge and their compounds, each taken as one site's barrier, it's 27 kJ/mol (30%) off, and orders only 16 of 21 clear pairs rightly, so it doesn't predict selectivities. Its 22 activation energies are 30 kJ/mol (51%) too low on average. No molecule tested an oxidation, fluoride's attack on Si, or any bond of Si or Ge but Si–O, and nothing tested HfO₂, ZrO₂, a low-k film or any III–V compound but AlN. For Si–O bonds, ωB97M-V's barriers are 13 kJ/mol (19%) too high on average for four methylsiloxanes with H₃O⁺ and OH⁻, but 30 (30%) too low against six etch rates of silica. Water's own path also runs in such a bath, so a barrier above water's doesn't mean that this etchant slows the step. In our own tests, three new searches in place of the one, with an earlier and less thorough way of following them up, moved 102 barriers by 4 kJ/mol (6%) on average, 13 of them by over 10, and by at most 26. Converging and vibrating the structures again in a triple-zeta basis on every atom moved 21 smaller cases' barriers by 1.2 kJ/mol (1.4%) on average, and by at most 4. The forces leave out the grid's response. Adding it, on a finer grid, moved 34 structures' free energies by 0.3 kJ/mol on average (0.4% of a typical barrier), and by at most 3.", "separate_reactants": {"about": "The zero of every level is the cluster alone at 1 mol/L, and the etchant together with its waters at 1 mol/L, each in the continuum.", "cluster": {"centre": "Si2", "centre's_charge": 2.09, "centre's_neighbours": [{"atoms": "Si2–O5", "group": "O(Si), which leaves", "length_ang": 1.585, "bond_order": 0.78, "charge": -1.02, "hydrogen_bonds_accepted": 0}, {"atoms": "Si2–O1", "group": "OH", "length_ang": 1.609, "bond_order": 0.79, "charge": -0.91, "hydrogen_bonds_accepted": 0, "angle_from_the_leaving_atom": 111}, {"atoms": "Si2–F3", "group": "F", "length_ang": 1.598, "bond_order": 0.64, "charge": -0.58, "hydrogen_bonds_accepted": 0, "angle_from_the_leaving_atom": 110}, {"atoms": "Si2–F4", "group": "F", "length_ang": 1.598, "bond_order": 0.64, "charge": -0.58, "hydrogen_bonds_accepted": 0, "angle_from_the_leaving_atom": 110}], "highest_filled_eV": -11.554, "lowest_empty_eV": 0.622, "imaginary_modes_counted_as_real_per_cm": ["61i"]}, "etchant_with_its_waters": {"molecules": "C₂H₈N₂ + 4 H₂O", "highest_filled_eV": -9.673}}, "mechanism": "associative: the centre takes a new group, and the bond breaks afterwards", "lowest_path_found": [{"point": "the reactants' complex", "molecules": "Si₂H₃O₂F₂⁻ + C₂H₉N₂⁺ + 4 H₂O", "free_energy_at_25_C_kJ_per_mol": {"ωB97M-V": -17.1, "PBE0-D3(BJ)": -22.8, "r²SCAN-D4": -21.8, "LC-ωPBE-D3(BJ)": -20.0, "ωB97M-V in C-PCM": -14.9}, "energy_without_thermal_terms_by_ωB97M-V_kJ_per_mol": -79.3, "centre": "Si2", "centre's_charge": 1.99, "centre's_neighbours": [{"atoms": "Si2–O5", "group": "O(Si), which leaves", "length_ang": 1.619, "bond_order": 0.72, "charge": -1.02, "hydrogen_bonds_accepted": 0}, {"atoms": "Si2–O1", "group": "O", "length_ang": 1.565, "bond_order": 1.0, "charge": -1.06, "hydrogen_bonds_accepted": 3, "angle_from_the_leaving_atom": 117}, {"atoms": "Si2–F3", "group": "F", "length_ang": 1.617, "bond_order": 0.61, "charge": -0.59, "hydrogen_bonds_accepted": 0, "angle_from_the_leaving_atom": 106}, {"atoms": "Si2–F4", "group": "F", "length_ang": 1.618, "bond_order": 0.61, "charge": -0.59, "hydrogen_bonds_accepted": 0, "angle_from_the_leaving_atom": 105}]}, {"point": "saddle 1", "what": "Between the two ends of its descents, Si2–O7 forms and H19 moves from O7 to N11.", "unstable_mode_per_cm": "387i", "that_mode_mostly_changes": ["N11–H19", "O7–H19"], "free_energy_at_25_C_kJ_per_mol": {"ωB97M-V": 16.8, "PBE0-D3(BJ)": 9.8, "r²SCAN-D4": 2.6, "LC-ωPBE-D3(BJ)": 9.4, "ωB97M-V in C-PCM": 17.2}, "energy_without_thermal_terms_by_ωB97M-V_kJ_per_mol": -43.2, "centre": "Si2", "centre's_charge": 1.93, "centre's_neighbours": [{"atoms": "Si2–O5", "group": "O(Si), which leaves", "length_ang": 1.659, "bond_order": 0.67, "charge": -1.03, "hydrogen_bonds_accepted": 0}, {"atoms": "Si2–O1", "group": "O", "length_ang": 1.603, "bond_order": 0.87, "charge": -1.04, "hydrogen_bonds_accepted": 3, "angle_from_the_leaving_atom": 121}, {"atoms": "Si2–F3", "group": "F", "length_ang": 1.698, "bond_order": 0.52, "charge": -0.65, "hydrogen_bonds_accepted": 0, "angle_from_the_leaving_atom": 92}, {"atoms": "Si2–F4", "group": "F", "length_ang": 1.65, "bond_order": 0.58, "charge": -0.61, "hydrogen_bonds_accepted": 0, "angle_from_the_leaving_atom": 117}, {"atoms": "Si2–O7", "group": "OH₂", "length_ang": 1.987, "bond_order": 0.35, "charge": -0.77, "hydrogen_bonds_accepted": 0, "angle_from_the_leaving_atom": 86}], "other_changing_bonds": [{"atoms": "O7–H19", "length_ang": 1.139, "bond_order": 0.5}, {"atoms": "N11–H19", "length_ang": 1.385, "bond_order": 0.35}]}, {"point": "intermediate 1", "what": "an adduct", "molecules": "Si₂H₄O₃F₂²⁻ + C₂H₁₀N₂²⁺ + 3 H₂O", "free_energy_at_25_C_kJ_per_mol": {"ωB97M-V": -8.3, "PBE0-D3(BJ)": -10.9, "r²SCAN-D4": -18.3, "LC-ωPBE-D3(BJ)": -14.7, "ωB97M-V in C-PCM": -2.8}, "energy_without_thermal_terms_by_ωB97M-V_kJ_per_mol": -80.2, "centre": "Si2", "centre's_charge": 1.9, "centre's_neighbours": [{"atoms": "Si2–O5", "group": "O(Si), which leaves", "length_ang": 1.684, "bond_order": 0.65, "charge": -1.03, "hydrogen_bonds_accepted": 0}, {"atoms": "Si2–O1", "group": "O", "length_ang": 1.625, "bond_order": 0.82, "charge": -1.03, "hydrogen_bonds_accepted": 3, "angle_from_the_leaving_atom": 120}, {"atoms": "Si2–F3", "group": "F", "length_ang": 1.735, "bond_order": 0.46, "charge": -0.68, "hydrogen_bonds_accepted": 0, "angle_from_the_leaving_atom": 89}, {"atoms": "Si2–F4", "group": "F", "length_ang": 1.779, "bond_order": 0.44, "charge": -0.67, "hydrogen_bonds_accepted": 0, "angle_from_the_leaving_atom": 89}, {"atoms": "Si2–O12", "group": "OH", "length_ang": 1.703, "bond_order": 0.65, "charge": -0.89, "hydrogen_bonds_accepted": 1, "angle_from_the_leaving_atom": 120}]}, {"point": "saddle 2", "what": "Between the two ends of its descents, Si2–O5 breaks.", "unstable_mode_per_cm": "182i", "that_mode_mostly_changes": ["Si2–O5"], "free_energy_at_25_C_kJ_per_mol": {"ωB97M-V": 16.4, "PBE0-D3(BJ)": 10.2, "r²SCAN-D4": 3.4, "LC-ωPBE-D3(BJ)": 12.0, "ωB97M-V in C-PCM": 21.3}, "energy_without_thermal_terms_by_ωB97M-V_kJ_per_mol": -54.4, "centre": "Si2", "centre's_charge": 1.94, "centre's_neighbours": [{"atoms": "Si2–O5", "group": "O(Si), which leaves", "length_ang": 2.286, "bond_order": 0.23, "charge": -1.05, "hydrogen_bonds_accepted": 1}, {"atoms": "Si2–O1", "group": "O", "length_ang": 1.589, "bond_order": 0.9, "charge": -1.04, "hydrogen_bonds_accepted": 3, "angle_from_the_leaving_atom": 87}, {"atoms": "Si2–F3", "group": "F", "length_ang": 1.634, "bond_order": 0.58, "charge": -0.59, "hydrogen_bonds_accepted": 0, "angle_from_the_leaving_atom": 82}, {"atoms": "Si2–F4", "group": "F", "length_ang": 1.665, "bond_order": 0.55, "charge": -0.63, "hydrogen_bonds_accepted": 0, "angle_from_the_leaving_atom": 170}, {"atoms": "Si2–O7", "group": "OH", "length_ang": 1.654, "bond_order": 0.73, "charge": -0.93, "hydrogen_bonds_accepted": 0, "angle_from_the_leaving_atom": 79}]}, {"point": "the products' complex", "molecules": "SiHO₂F₂⁻ + C₂H₁₀N₂²⁺ + SiH₃O⁻ + 3 H₂O", "free_energy_at_25_C_kJ_per_mol": {"ωB97M-V": -15.5, "PBE0-D3(BJ)": -30.5, "r²SCAN-D4": -34.0, "LC-ωPBE-D3(BJ)": -24.0, "ωB97M-V in C-PCM": -7.4}, "energy_without_thermal_terms_by_ωB97M-V_kJ_per_mol": -80.4, "centre": "Si2", "centre's_charge": 1.99, "centre's_neighbours": [{"atoms": "Si2–O5", "group": "O(Si), which leaves", "length_ang": 3.559, "bond_order": 0, "charge": -1.03, "hydrogen_bonds_accepted": 3}, {"atoms": "Si2–O1", "group": "O", "length_ang": 1.574, "bond_order": 0.95, "charge": -1.06, "hydrogen_bonds_accepted": 3}, {"atoms": "Si2–F3", "group": "F", "length_ang": 1.626, "bond_order": 0.59, "charge": -0.6, "hydrogen_bonds_accepted": 0}, {"atoms": "Si2–F4", "group": "F", "length_ang": 1.621, "bond_order": 0.6, "charge": -0.6, "hydrogen_bonds_accepted": 0}, {"atoms": "Si2–O7", "group": "OH", "length_ang": 1.614, "bond_order": 0.8, "charge": -0.97, "hydrogen_bonds_accepted": 0}], "imaginary_modes_counted_as_real_per_cm": ["34i"]}], "barrier": {"at_25_C_kJ_per_mol": {"ωB97M-V": 49.5, "PBE0-D3(BJ)": 41.5, "r²SCAN-D4": 40.7, "LC-ωPBE-D3(BJ)": 46.3, "ωB97M-V in C-PCM": 53.5}, "range_over_the_methods_kJ_per_mol": 12.8, "that_range_as_percent_of_ωB97M-V's_barrier": 26, "by_ωB97M-V_it_runs": "from intermediate 2, a side well that is reached more easily than that top, to saddle 2", "its_parts_by_ωB97M-V_kJ_per_mol": {"energy_in_a_vacuum": 84.5, "the_continuum": -29.5, "zero_point_energy": -5.2, "thermal_enthalpy": -1.0, "minus_T_times_entropy": 0.8}, "the_same_rise_by_the_structures'_B3LYP-D4_kJ_per_mol": 36.7}, "rates": [{"celsius": 25, "barrier_by_ωB97M-V_kJ_per_mol": 49.5, "log10_of_the_rate_per_second_with_1_mol_per_L_of_etchant": {"ωB97M-V": 4.1, "PBE0-D3(BJ)": 5.5, "r²SCAN-D4": 5.7, "LC-ωPBE-D3(BJ)": 4.7, "ωB97M-V in C-PCM": 3.4}}, {"celsius": 80, "barrier_by_ωB97M-V_kJ_per_mol": 49.7, "log10_of_the_rate_per_second_with_1_mol_per_L_of_etchant": {"ωB97M-V": 5.5, "PBE0-D3(BJ)": 6.7, "r²SCAN-D4": 6.8, "LC-ωPBE-D3(BJ)": 6.0, "ωB97M-V in C-PCM": 4.9}}], "another_path": {"mechanism": "associative: the centre takes a new group, and the bond breaks afterwards", "points": ["the reactants' complex", "saddle 1", "intermediate 1", {"point": "saddle 3", "what": "Between the two ends of its descents, H33 moves from N8 to O13.", "unstable_mode_per_cm": "801i", "that_mode_mostly_changes": ["O13–H33", "N8–H33"], "free_energy_at_25_C_kJ_per_mol": {"ωB97M-V": -13.1, "PBE0-D3(BJ)": -15.6, "r²SCAN-D4": -24.7, "LC-ωPBE-D3(BJ)": -20.0, "ωB97M-V in C-PCM": -7.3}, "energy_without_thermal_terms_by_ωB97M-V_kJ_per_mol": -77.3, "note": "By ωB97M-V, with the thermal terms, it lies under a neighbouring minimum, and so is no barrier from that side.", "centre": "Si2", "centre's_charge": 1.91, "centre's_neighbours": [{"atoms": "Si2–O5", "group": "O(Si), which leaves", "length_ang": 1.699, "bond_order": 0.61, "charge": -1.01, "hydrogen_bonds_accepted": 1}, {"atoms": "Si2–O1", "group": "OH", "length_ang": 1.683, "bond_order": 0.7, "charge": -0.92, "hydrogen_bonds_accepted": 0, "angle_from_the_leaving_atom": 120}, {"atoms": "Si2–F3", "group": "F", "length_ang": 1.764, "bond_order": 0.45, "charge": -0.66, "hydrogen_bonds_accepted": 0, "angle_from_the_leaving_atom": 89}, {"atoms": "Si2–F4", "group": "F", "length_ang": 1.722, "bond_order": 0.47, "charge": -0.67, "hydrogen_bonds_accepted": 0, "angle_from_the_leaving_atom": 89}, {"atoms": "Si2–O13", "group": "O", "length_ang": 1.639, "bond_order": 0.77, "charge": -0.97, "hydrogen_bonds_accepted": 3, "angle_from_the_leaving_atom": 117}], "other_changing_bonds": [{"atoms": "N8–H33", "length_ang": 1.257, "bond_order": 0.46}, {"atoms": "O13–H33", "length_ang": 1.245, "bond_order": 0.39}]}, {"point": "intermediate 2", "what": "an adduct", "molecules": "Si₂H₅O₃F₂⁻ + C₂H₉N₂⁺ + 3 H₂O", "free_energy_at_25_C_kJ_per_mol": {"ωB97M-V": -33.2, "PBE0-D3(BJ)": -31.3, "r²SCAN-D4": -37.4, "LC-ωPBE-D3(BJ)": -34.3, "ωB97M-V in C-PCM": -32.2}, "energy_without_thermal_terms_by_ωB97M-V_kJ_per_mol": -109.4, "centre": "Si2", "centre's_charge": 1.93, "centre's_neighbours": [{"atoms": "Si2–O5", "group": "O(Si), which leaves", "length_ang": 1.667, "bond_order": 0.67, "charge": -1.03, "hydrogen_bonds_accepted": 0}, {"atoms": "Si2–O1", "group": "OH", "length_ang": 1.686, "bond_order": 0.67, "charge": -0.88, "hydrogen_bonds_accepted": 1, "angle_from_the_leaving_atom": 119}, {"atoms": "Si2–F3", "group": "F", "length_ang": 1.739, "bond_order": 0.46, "charge": -0.63, "hydrogen_bonds_accepted": 1, "angle_from_the_leaving_atom": 90}, {"atoms": "Si2–F4", "group": "F", "length_ang": 1.733, "bond_order": 0.47, "charge": -0.65, "hydrogen_bonds_accepted": 0, "angle_from_the_leaving_atom": 92}, {"atoms": "Si2–O12", "group": "OH", "length_ang": 1.661, "bond_order": 0.72, "charge": -0.91, "hydrogen_bonds_accepted": 1, "angle_from_the_leaving_atom": 119}]}, {"point": "saddle 4", "what": "Between the two ends of its descents, Si2–O5 breaks and H22 moves from O1 to N8.", "unstable_mode_per_cm": "114i", "that_mode_mostly_changes": ["Si2–O5"], "free_energy_at_25_C_kJ_per_mol": {"ωB97M-V": 20.7, "PBE0-D3(BJ)": 14.5, "r²SCAN-D4": 7.2, "LC-ωPBE-D3(BJ)": 14.8, "ωB97M-V in C-PCM": 28.1}, "energy_without_thermal_terms_by_ωB97M-V_kJ_per_mol": -45.0, "centre": "Si2", "centre's_charge": 1.95, "centre's_neighbours": [{"atoms": "Si2–O5", "group": "O(Si), which leaves", "length_ang": 2.35, "bond_order": 0.2, "charge": -1.05, "hydrogen_bonds_accepted": 1}, {"atoms": "Si2–O1", "group": "O", "length_ang": 1.587, "bond_order": 0.9, "charge": -1.03, "hydrogen_bonds_accepted": 3, "angle_from_the_leaving_atom": 87}, {"atoms": "Si2–F3", "group": "F", "length_ang": 1.629, "bond_order": 0.59, "charge": -0.59, "hydrogen_bonds_accepted": 0, "angle_from_the_leaving_atom": 82}, {"atoms": "Si2–F4", "group": "F", "length_ang": 1.658, "bond_order": 0.55, "charge": -0.63, "hydrogen_bonds_accepted": 0, "angle_from_the_leaving_atom": 170}, {"atoms": "Si2–O7", "group": "OH", "length_ang": 1.65, "bond_order": 0.74, "charge": -0.93, "hydrogen_bonds_accepted": 0, "angle_from_the_leaving_atom": 77}], "other_changing_bonds": [{"atoms": "O1–H22", "length_ang": 1.513, "bond_order": 0.18}, {"atoms": "N8–H22", "length_ang": 1.095, "bond_order": 0.66}]}, "the products' complex"], "barrier_at_25_C_kJ_per_mol": {"ωB97M-V": 53.9, "PBE0-D3(BJ)": 45.8, "r²SCAN-D4": 44.6, "LC-ωPBE-D3(BJ)": 49.1, "ωB97M-V in C-PCM": 60.3}}, "net_reaction": {"about": "That bond's reaction with the neutral reagent, between separate molecules in the continuum with no explicit water, each at 1 mol/L but for water, which is pure. Against eight measured equilibria, ωB97M-V's net reactions are 28 kJ/mol (109%) too favourable for the four in which HF replaces a borate's OH, and 6 (47%) off on average for the rest.", "smiles": "O + O[Si](F)(F)O[SiH3] >> O[SiH3] + O[Si](O)(F)F", "free_energy_at_25_C_kJ_per_mol": {"ωB97M-V": 1.2, "PBE0-D3(BJ)": 1.5, "r²SCAN-D4": 0.1, "LC-ωPBE-D3(BJ)": 3.1, "CCSD(T)": 3.9, "ωB97M-V in C-PCM": 1.9}, "energy_without_thermal_terms_by_ωB97M-V_kJ_per_mol": 16.8}, "other_saddles_or_held_points": {"about": "These are the structures' own B3LYP-D4 energies, with no thermal terms, above the reactants' complex. None is on the paths above.", "list": [{"between": ["the reactants' complex", "an adduct"], "is_a_saddle": true, "energy_kJ_per_mol": 33.6, "changing_bonds_ang": ["Si–O 2.20"]}, {"between": ["intermediate 2", "an adduct"], "is_a_saddle": true, "energy_kJ_per_mol": 36.9, "changing_bonds_ang": ["O–H 1.20", "O–H 1.06", "N–H 1.31", "N–H 1.54"]}, {"between": ["the reactants' complex", "intermediate 2"], "is_a_saddle": true, "energy_kJ_per_mol": 45.8, "changing_bonds_ang": ["O–H 1.24", "Si–O 1.95", "O–H 1.06", "N–H 1.26", "N–H 1.55"]}]}, "starts_in_the_search": 10685, "series": ["Si–OSiH₃, with OH or F on the centre, in which what changes is the number of F groups on the centre", "Si(OH)F₂–OSiH₃ with each etchant"], "structures_ang": {"the separate cluster": ["O -1.799 0.250 1.042", "Si -0.204 0.268 1.256", "F 0.288 1.692 1.790", "F 0.234 -0.749 2.408", "O 0.548 -0.094 -0.092", "Si 0.784 -0.392 -1.704", "H -2.414 0.453 1.764", "H -0.520 -0.711 -2.328", "H 1.712 -1.537 -1.819", "H 1.371 0.819 -2.318"], "the reactants' complex": ["O 1.684 -0.699 0.095", "Si 2.518 0.266 1.001", "F 4.089 -0.110 1.047", "F 2.109 0.171 2.564", "O 2.455 1.842 0.638", "Si 1.927 3.028 -0.379", "O 1.137 -0.012 -2.507", "N -1.042 -0.993 0.072", "C -1.767 -0.433 1.242", "C -1.599 1.074 1.369", "N -2.248 1.803 0.269", "O -0.879 -3.842 -0.132", "O -1.521 0.910 -2.201", "O 1.805 -3.357 0.054", "H -0.002 -0.822 0.136", "H 0.498 2.823 -0.704", "H 2.102 4.322 0.320", "H 2.733 3.017 -1.622", "H 0.213 0.306 -2.440", "H 1.376 -0.262 -1.583", "H -1.355 -0.573 -0.818", "H -1.159 -2.026 0.007", "H -1.369 -0.927 2.139", "H -2.829 -0.702 1.144", "H -0.528 1.328 1.368", "H -1.997 1.367 2.356", "H -2.024 2.798 0.335", "H -3.265 1.735 0.359", "H 0.108 -3.764 -0.063", "H -1.147 -4.344 0.652", "H -2.320 0.736 -2.719", "H -1.832 1.312 -1.326", "H 1.815 -2.357 0.059", "H 2.313 -3.612 -0.730"], "saddle 1": ["O -0.606 -0.809 -0.769", "Si 0.533 -1.177 -1.835", "F -0.298 -2.410 -2.654", "F 0.663 -0.340 -3.250", "O 1.776 -2.200 -1.433", "Si 3.292 -2.134 -0.810", "O 1.691 0.289 -1.159", "N -1.128 1.652 0.017", "C -0.759 1.899 1.433", "C 0.739 2.035 1.650", "N 1.483 0.810 1.302", "O -3.939 1.216 -0.361", "O -3.145 -1.290 -1.079", "O -0.265 -1.690 1.727", "H -0.829 0.668 -0.324", "H 4.222 -1.392 -1.697", "H 3.769 -3.535 -0.696", "H 3.311 -1.523 0.541", "H 1.582 0.546 -0.055", "H 1.610 1.112 -1.663", "H -2.163 1.671 -0.099", "H -0.726 2.360 -0.608", "H -1.168 1.067 2.024", "H -1.250 2.826 1.762", "H 0.892 2.300 2.708", "H 1.134 2.865 1.042", "H 2.443 0.879 1.647", "H 1.062 -0.015 1.749", "H -4.437 1.181 0.469", "H -3.743 0.268 -0.586", "H -3.386 -2.001 -0.467", "H -2.143 -1.173 -0.976", "H -0.392 -1.405 0.777", "H 0.176 -2.550 1.673"], "intermediate 1": ["O -0.359 0.507 -0.200", "Si 0.594 1.768 0.173", "F 1.601 0.847 1.246", "F -0.263 2.881 -0.919", "O 0.177 2.770 1.461", "Si -0.815 4.072 1.564", "O -2.936 0.414 -0.015", "N 0.670 -1.349 -1.795", "C 0.435 -2.642 -1.099", "C 0.827 -2.584 0.368", "N -0.087 -1.721 1.157", "O 2.006 2.079 -0.727", "O 3.276 -0.214 -1.518", "O -2.924 -2.162 0.915", "H 0.179 -0.538 -1.284", "H -0.303 5.245 0.811", "H -0.880 4.448 3.001", "H -2.197 3.770 1.110", "H -1.928 0.527 -0.093", "H -3.218 1.078 0.632", "H 1.682 -1.091 -1.809", "H 0.340 -1.387 -2.764", "H -0.628 -2.899 -1.211", "H 1.031 -3.417 -1.598", "H 1.848 -2.194 0.484", "H 0.799 -3.601 0.782", "H -1.061 -2.088 1.171", "H -0.155 -0.727 0.719", "H 1.829 2.656 -1.484", "H 2.893 0.658 -1.244", "H 0.235 -1.637 2.126", "H 3.790 -0.024 -2.317", "H -3.019 -1.218 0.623", "H -3.437 -2.226 1.734"], "saddle 2": ["O 1.188 -0.770 0.430", "Si 1.579 -1.662 -0.827", "F 0.575 -2.901 -1.181", "F 2.776 -2.644 -0.215", "O 0.017 -0.486 -2.012", "Si -1.174 -1.140 -2.882", "O 2.496 -1.113 -2.090", "N -1.281 0.084 0.874", "C -1.329 1.566 0.945", "C -1.265 2.245 -0.411", "N 0.002 1.977 -1.138", "O -1.281 -1.001 3.508", "O 2.192 1.663 0.701", "O 1.279 -1.694 2.890", "H -0.309 -0.277 0.580", "H -1.908 -0.093 -3.659", "H -2.206 -1.827 -2.045", "H -0.694 -2.146 -3.878", "H 1.937 -0.558 -2.660", "H 0.836 2.094 -0.525", "H -1.993 -0.291 0.238", "H -1.449 -0.324 1.820", "H -2.270 1.859 1.431", "H -0.498 1.887 1.587", "H -1.360 3.327 -0.255", "H -2.095 1.916 -1.054", "H 0.101 2.616 -1.933", "H 0.025 0.958 -1.529", "H -0.344 -1.300 3.373", "H -1.788 -1.812 3.662", "H 3.085 1.685 0.329", "H 1.893 0.710 0.615", "H 1.956 -1.193 3.367", "H 1.309 -1.352 1.943"], "the products' complex": ["O 1.495 -0.877 1.104", "Si 1.697 -2.173 0.235", "F 3.048 -2.055 -0.663", "F 2.026 -3.478 1.139", "O -0.741 -0.745 -1.928", "Si -0.932 -0.812 -3.535", "O 0.488 -2.628 -0.733", "N -0.910 0.260 1.571", "C -0.826 1.735 1.397", "C -0.981 2.194 -0.043", "N 0.049 1.646 -0.967", "O -2.770 -0.822 -0.250", "O 2.578 1.399 0.293", "O 1.919 -0.660 3.746", "H 0.007 -0.221 1.323", "H -2.332 -1.158 -3.929", "H -0.043 -1.833 -4.167", "H -0.615 0.497 -4.183", "H -0.016 -1.878 -1.226", "H 1.005 1.649 -0.539", "H -1.679 -0.164 0.996", "H -1.095 0.031 2.554", "H -1.634 2.196 1.980", "H 0.133 2.066 1.818", "H -0.903 3.289 -0.051", "H -1.966 1.918 -0.444", "H 0.095 2.220 -1.816", "H -0.196 0.657 -1.294", "H -2.044 -0.835 -0.945", "H -2.995 -1.752 -0.099", "H 2.245 0.530 0.662", "H 2.680 1.982 1.060", "H 1.444 -1.394 4.162", "H 1.771 -0.785 2.770"], "saddle 3": ["O 3.124 -1.160 1.616", "Si 1.901 -0.179 1.004", "F 1.604 0.418 2.638", "F 2.342 -0.711 -0.574", "O 2.257 1.413 0.531", "Si 2.276 2.805 1.418", "O -1.599 -1.195 2.504", "N -0.558 -2.015 -1.055", "C -0.969 -1.130 -2.166", "C -1.842 0.020 -1.688", "N -1.085 0.994 -0.851", "O -2.911 -2.795 0.678", "O 0.346 -0.669 0.839", "O 1.329 1.891 -2.051", "H 3.197 -1.095 2.579", "H 2.656 3.884 0.471", "H 3.282 2.765 2.507", "H 0.944 3.137 1.980", "H -1.380 -2.475 -0.634", "H -0.815 -0.929 1.929", "H -1.698 1.740 -0.503", "H 0.071 -2.747 -1.395", "H -1.539 -1.698 -2.916", "H -0.063 -0.744 -2.655", "H -2.239 0.563 -2.556", "H -2.689 -0.348 -1.092", "H -0.633 0.516 -0.031", "H -0.304 1.436 -1.389", "H -3.667 -2.301 0.328", "H -2.509 -2.195 1.355", "H -2.060 -0.368 2.708", "H 1.798 1.709 -1.204", "H -0.010 -1.381 -0.119", "H 1.444 2.841 -2.204"], "intermediate 2": ["O -2.370 0.840 0.452", "Si -1.232 0.114 1.463", "F -1.104 -1.156 0.282", "F -1.418 1.417 2.589", "O -1.747 -0.999 2.592", "Si -2.196 -0.892 4.170", "O 1.195 2.740 0.137", "N 2.240 -1.228 0.280", "C 2.689 -1.080 -1.110", "C 1.677 -1.627 -2.103", "N 0.381 -0.895 -2.058", "O 0.390 0.453 1.345", "O -2.294 1.433 -2.205", "O 0.436 1.886 -2.388", "H -2.332 1.138 -1.262", "H -1.101 -0.360 5.020", "H -3.402 -0.044 4.344", "H -2.517 -2.268 4.622", "H -2.733 1.655 0.830", "H -0.244 -1.224 -2.803", "H 0.878 1.955 0.653", "H -0.549 1.854 -2.366", "H 2.862 -0.010 -1.309", "H 3.640 -1.605 -1.304", "H 2.073 -1.533 -3.123", "H 1.468 -2.689 -1.908", "H -0.126 -1.032 -1.161", "H 0.506 0.142 -2.194", "H 0.987 -0.213 0.878", "H 2.989 -0.935 0.911", "H -2.489 0.638 -2.724", "H 2.067 -2.214 0.491", "H 0.699 2.251 -1.509", "H 0.675 3.488 0.468"], "saddle 4": ["O 0.456 -1.347 0.625", "Si 1.220 -1.893 -0.655", "F 0.411 -2.990 -1.546", "F 2.297 -2.973 -0.006", "O -0.099 -0.402 -1.903", "Si -1.198 -0.822 -3.001", "O 2.349 -1.035 -1.499", "N -1.686 0.105 0.818", "C -1.371 1.524 1.133", "C -1.055 2.358 -0.095", "N 0.185 1.937 -0.790", "O -0.662 -3.124 2.307", "O 2.449 1.919 0.942", "O 1.784 -0.160 2.560", "H -2.346 0.028 0.036", "H -1.850 0.381 -3.611", "H -2.312 -1.646 -2.435", "H -0.634 -1.610 -4.140", "H 1.883 -0.390 -2.059", "H 1.007 1.927 -0.145", "H -2.135 -0.341 1.626", "H -0.791 -0.489 0.609", "H -2.243 1.969 1.630", "H -0.533 1.524 1.843", "H -0.941 3.403 0.226", "H -1.882 2.312 -0.819", "H 0.404 2.600 -1.541", "H 0.072 0.957 -1.259", "H -0.236 -2.496 1.663", "H -1.160 -3.742 1.753", "H 2.519 2.724 1.476", "H 2.270 1.191 1.593", "H 1.301 -0.669 1.841", "H 2.523 -0.728 2.824"]}, "run_times": ["search by a learned potential (OrbMol-v2) plus a model of solvation (34 atoms): 1,168 s on 32 vCPUs (AMD EPYC).", "convergence of saddles, with the descents to their ends, by B3LYP-D4 in C-PCM water, in PySCF, 7 runs (34 atoms): 877 to 1,559 s each on 16 vCPUs (AMD EPYC, Intel Xeon).", "relaxation of the lowest candidates by B3LYP-D4 in C-PCM water, in PySCF, 4 runs (34 atoms): 562 to 673 s each on 16 vCPUs (AMD EPYC).", "vibrations by B3LYP-D4 in C-PCM water, in PySCF, 8 runs (34 atoms): 834 to 1,315 s each on 32 vCPUs (AMD EPYC, Intel Xeon).", "search by a learned potential (OrbMol-v2) plus a model of solvation, 4 runs (3 to 10 atoms): 10 to 237 s each on 4 vCPUs (AMD EPYC, Intel Xeon).", "relaxation of the lowest candidates by B3LYP-D4 in C-PCM water, in PySCF, 4 runs (3 to 10 atoms): 17 to 294 s each on 4 vCPUs (AMD EPYC).", "vibrations by B3LYP-D4 in C-PCM water, in PySCF, 4 runs (3 to 10 atoms): 7 to 150 s each on 4 vCPUs (AMD EPYC, Intel Xeon).", "search by a learned potential (OrbMol-v2) plus a model of solvation (24 atoms): 1,442 s on 16 vCPUs (AMD EPYC).", "relaxation of the lowest candidates by B3LYP-D4 in C-PCM water, in PySCF (24 atoms): 288 s on 8 vCPUs (Intel Xeon).", "vibrations by B3LYP-D4 in C-PCM water, in PySCF (24 atoms): 399 s on 16 vCPUs (AMD EPYC).", "def2-TZVPD single points in PySCF, in four functionals in SMD water, and in ωB97M-V also in C-PCM and a vacuum, 8 runs (34 atoms): 1,020 to 1,342 s each on 8 vCPUs (AMD EPYC).", "def2-TZVPD single points in PySCF, in four functionals in SMD water, and in ωB97M-V also in C-PCM and a vacuum, 5 runs (3 to 24 atoms): 18 to 461 s each on 4 vCPUs (AMD EPYC, Intel Xeon)."]}